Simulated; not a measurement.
{"formula": "HfPd6Te", "space_group": "P4/mmm", "property": "optical response and colour of a metal", "method": {"name": "r²SCAN", "program": "dft", "known_error": "In our tests on 21 metals, its reflectance near 633 nm missed the measured one by 4 percentage points in the median, but by 19 to 28 in copper, TiN and AuAl₂, and in an earlier test by 38 in VN."}, "notes": ["The spectrum is that of independent particles, without local fields or spin–orbit coupling. The free electrons' damping isn't calculated, but taken as 0.1 eV. The transitions between bands are smeared by 0.1 eV, and their lifetimes, which would smooth peaks and dips, are left out.", "A reflectance is a flat surface's at normal incidence, and the colour is that of its mirror reflection in daylight. They and ε are means over polarisations. The film is free-standing and has that mean ε, and the sunlight is AM1.5G. The sphere is far smaller than the wavelength, and a value for a range is a mean over photon energy. The dip is the lowest clear local minimum from 390 to 750 nm, and its place is only rough.", "The lowest plasmon is taken as the first energy at which ε₁ rises through zero with an ε₂ under 2, or under 5 if that zero is sharp. The strongest peak of energy loss can lie far higher. Over 8 eV ε₁ often grazes zero, so the plasmon can be many eV wide, and another zero could have counted. Its energy hasn't been tested against measurement."], "structure": {"cell": {"a": 4.007, "c": 8.14}, "sites": [["Hf", "1a", 0, 0, 0], ["Pd", "1c", 0.5, 0.5, 0], ["Pd", "1d", 0.5, 0.5, 0.5], ["Pd", "4i", 0, 0.5, 0.2374], ["Te", "1b", 0, 0, 0.5]], "relaxed_in": "r²SCAN", "starting_structure": "a calculated one from the Alexandria database"}, "values": {"unscreened_plasma_energy_of_free_electrons_eV": 3.7, "least_unscreened_plasma_energy_over_polarisations_eV": 3.16, "polarisation_of_plasmon_and_onset": "across c", "lowest_plasmon_eV": 12.05, "interband_onset_eV": null, "reflectance_percent": {"450 nm": 52, "550 nm": 51, "633 nm": 49, "650 nm": 48}, "permittivity_at_633_nm": {"ε1": 11, "ε2": 20}, "dip_in_reflectance": {"wavelength_nm": 690, "reflectance_percent": 46}, "interband_ε2": {"0.5 eV": 56, "0.75 eV": 32, "1 eV": 22, "1.25 eV": 23, "1.5 eV": 18, "2 eV": 21, "3 eV": 17, "5 eV": 9.1}, "colour_CIELAB": {"L*": 77, "a*": -1, "b*": -1, "C*": 1}, "sunlight_absorbed_by_an_opaque_piece_percent": 46, "daylight_through_a_10_nm_film_percent": 20, "width_of_hyperbolic_range_eV": 0.0, "absorption_of_a_small_sphere_in_water_um2_per_um3": {"400 to 700 nm": 12, "700 to 1350 nm": 6.3}, "mean_interband_ε2_from_800_to_2500_nm": 28}, "ground_state": {"method": "r²SCAN", "program": "dft", "energy_above_hull_meV_per_atom": 57, "magnetic_order": "none"}, "notes_on_the_results": {"notes": ["The free electrons' plasma energy is 3.70 eV (3.9 across c and 3.2 along c). The plasmon is given for light polarised across c, where the crystal conducts best. That polarisation's ε₁ first rises through zero at 1.30 eV, but with an ε₂ of 13 that is too damped to count as a plasmon. The lowest zero that is sharp, or has little loss, is the plasmon at 12.05 eV.", "Up to 8 eV, the mean ε₂ of the transitions between bands has a local peak of 22 at 2.1 eV. For light polarised across c, the ε₂ of the transitions between bands is already over 1 at 0.3 eV, the lowest energy that is looked at, so no onset is given. A clear window, in which it stays under 1 just above the plasmon, is looked for only where the plasmon lies under 5 eV.", "At 633 nm, depending on the polarisation, it reflects 48% across c and 51% along c, a contrast of 3 points.", "Between 0.5 and 5 eV, a small sphere of it in water absorbs with its most prominent peak at 1.32 eV, where its cross-section for each volume is 7.8 μm² per μm³ and ε is 0.62 + 13i for the polarisation that absorbs most. By 5 eV that cross-section has risen further, to 58. The sphere's plasmon needs ε₁ near −3.5 and a small ε₂.", "From 0.55 eV to 1.30 eV, ε₁ is negative for one polarisation and positive for another, and that is the widest of several such stretches. But to count as hyperbolic it has to be larger in size than ε₂ in both, and no such range is 0.05 eV wide. Within that stretch it comes nearest at 0.96 eV, where ε is −18 + 22i across c and 24 + 29i along c."]}, "run_times": {"this_property": ["r²SCAN single point with independent-particle optics (8 atoms, 486 k-points, 151 bands, k·p interpolation between the k-points): 2.0 min on 4 vCPUs (AMD EPYC)."]}}